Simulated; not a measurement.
{"series": "Ca on Si's site in different crystals, at a charge of +1, as a scatterer of heat", "what_changes": "the host, in order of its own conductivity", "about": "These values are gathered from the members' own records, and the series may have further members that aren't given here. A pair of members is compared in the methods that have both. The methods disagree on it if two put it in opposite orders, each by more than any stated margin, and it's otherwise too close to tell if one is within that margin. Signs are counted likewise. A percentage is null where the mean size is within the margin. Agreement between methods doesn't show that they're right.", "quantities": [{"quantity": "the thermal resistivity that 1e20 defects per cm³ add at 300 K, in m K/kW", "methods_and_checks": ["Each value is from VASP's force constants in that method, our T-matrix for one defect, and phono3py's Boltzmann equation, with our own sum over the three lowest branches. HSE06 and PBEsol take part of their force constants from r²SCAN, so the three aren't independent. Scattering by free carriers is left out, and for dopants that give them the measured added resistivity is typically four times r²SCAN's. For other impurities r²SCAN's is typically off by a factor of 1.6, either way. Both missed our pass mark of 1.5. Defects nearly always lower the conductivity, so the tally of signs says little here."], "members": [{"member": "Si", "note": "It's rough in r²SCAN, for a reason that its own record gives. In r²SCAN the guest has moved 0.9 Å off the site of the Si that it replaces, so it isn't a plain substitution.", "r²SCAN": 16.2}, {"member": "4H-SiC", "note": "It's at 2a (0, 0, 0).", "r²SCAN": 4.49, "HSE06": 4.48, "PBEsol": 4.74}, {"member": "3C-SiC", "r²SCAN": 3.98, "HSE06": 3.95, "PBEsol": 3.87}], "agreement": {"all methods": {"on_each_member's_sign": {"agree": 2, "disagree": 0}, "on_each_pair's_order": {"agree": 1, "disagree": 0}}, "HSE06 against r²SCAN": {"on_each_member's_sign": {"agree": 2, "disagree": 0}, "on_each_pair's_order": {"agree": 1, "disagree": 0}, "mean_difference": -0.02, "mean_absolute_difference_as_percent_of_the_mean_size": 0.5, "mean_absolute_difference_in_changes_between_members_as_percent_of_their_mean_size": 3.9}, "PBEsol against r²SCAN": {"on_each_member's_sign": {"agree": 2, "disagree": 0}, "on_each_pair's_order": {"agree": 1, "disagree": 0}, "mean_difference": 0.07, "mean_absolute_difference_as_percent_of_the_mean_size": 4.3, "mean_absolute_difference_in_changes_between_members_as_percent_of_their_mean_size": 70.6}}}, {"quantity": "the fall in the conductivity, as a mean over directions, at 300 K with 1e20 defects per cm³, in per cent", "methods_and_checks": ["Each value is from VASP's force constants in that method, our T-matrix for one defect, and phono3py's Boltzmann equation, with our own sum over the three lowest branches. HSE06 and PBEsol take part of their force constants from r²SCAN, so the three aren't independent. Scattering by free carriers is left out, and for dopants that give them the measured added resistivity is typically four times r²SCAN's. For other impurities r²SCAN's is typically off by a factor of 1.6, either way. Both missed our pass mark of 1.5. Defects nearly always lower the conductivity, so the tally of signs says little here."], "members": [{"member": "Si", "note": "It's rough in r²SCAN, for a reason that its own record gives. In r²SCAN the guest has moved 0.9 Å off the site of the Si that it replaces, so it isn't a plain substitution.", "r²SCAN": 72.0}, {"member": "4H-SiC", "note": "It's at 2a (0, 0, 0).", "r²SCAN": 64.9, "HSE06": 67.0, "PBEsol": 66.3}, {"member": "3C-SiC", "r²SCAN": 65.5, "HSE06": 67.1, "PBEsol": 64.2}], "agreement": {"margin": 1.0, "all methods": {"on_each_member's_sign": {"agree": 2, "disagree": 0}, "on_each_pair's_order": {"agree": 0, "disagree": 0, "too_close_to_tell": 1}}, "HSE06 against r²SCAN": {"on_each_member's_sign": {"agree": 2, "disagree": 0}, "on_each_pair's_order": {"agree": 0, "disagree": 0, "too_close_to_tell": 1}, "mean_difference": 1.85, "mean_absolute_difference_as_percent_of_the_mean_size": 2.8, "mean_absolute_difference_in_changes_between_members_as_percent_of_their_mean_size": null}, "PBEsol against r²SCAN": {"on_each_member's_sign": {"agree": 2, "disagree": 0}, "on_each_pair's_order": {"agree": 0, "disagree": 0, "too_close_to_tell": 1}, "mean_difference": 0.05, "mean_absolute_difference_as_percent_of_the_mean_size": 2.1, "mean_absolute_difference_in_changes_between_members_as_percent_of_their_mean_size": null}}}, {"quantity": "the guest's mean stiffness against being moved alone, as a change in per cent from that of the atom that it replaces", "methods_and_checks": ["Each value is from VASP's force constants in that method, our T-matrix for one defect, and phono3py's Boltzmann equation, with our own sum over the three lowest branches. HSE06 and PBEsol take part of their force constants from r²SCAN, so the three aren't independent. Scattering by free carriers is left out, and for dopants that give them the measured added resistivity is typically four times r²SCAN's. For other impurities r²SCAN's is typically off by a factor of 1.6, either way. Both missed our pass mark of 1.5."], "members": [{"member": "Si", "note": "It's rough in r²SCAN, for a reason that its own record gives. In r²SCAN the guest has moved 0.9 Å off the site of the Si that it replaces, so it isn't a plain substitution.", "r²SCAN": -66.0}, {"member": "4H-SiC", "note": "It's at 2a (0, 0, 0).", "r²SCAN": -55.0, "HSE06": -56.0, "PBEsol": -56.0}, {"member": "3C-SiC", "r²SCAN": -56.0, "HSE06": -58.0, "PBEsol": -56.0}], "agreement": {"margin": 2.0, "all methods": {"on_each_member's_sign": {"agree": 2, "disagree": 0}, "on_each_pair's_order": {"agree": 0, "disagree": 0, "too_close_to_tell": 1}}, "HSE06 against r²SCAN": {"on_each_member's_sign": {"agree": 2, "disagree": 0}, "on_each_pair's_order": {"agree": 0, "disagree": 0, "too_close_to_tell": 1}, "mean_difference": -1.5, "mean_absolute_difference_as_percent_of_the_mean_size": 2.7, "mean_absolute_difference_in_changes_between_members_as_percent_of_their_mean_size": null}, "PBEsol against r²SCAN": {"on_each_member's_sign": {"agree": 2, "disagree": 0}, "on_each_pair's_order": {"agree": 0, "disagree": 0, "too_close_to_tell": 1}, "mean_difference": -0.5, "mean_absolute_difference_as_percent_of_the_mean_size": 0.9, "mean_absolute_difference_in_changes_between_members_as_percent_of_their_mean_size": null}}}]}